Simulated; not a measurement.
{"formula": "Ta11Nb", "space_group": "Cmmm", "property": "optical response and colour of a metal", "method": {"name": "r²SCAN", "program": "dft", "known_error": "In our tests on 21 metals, its reflectance near 633 nm missed the measured one by 4 percentage points in the median, but by 19 to 28 in copper, TiN and AuAl₂, and in an earlier test by 38 in VN."}, "notes": ["The spectrum is that of independent particles, without local fields or spin–orbit coupling. The free electrons' damping isn't calculated, but taken as 0.1 eV. The transitions between bands are smeared by 0.1 eV, and their lifetimes, which would smooth peaks and dips, are left out.", "A reflectance is a flat surface's at normal incidence, and the colour is that of its mirror reflection in daylight. They and ε are means over polarisations. The film is free-standing and has that mean ε, and the sunlight is AM1.5G. The sphere is far smaller than the wavelength, and a value for a range is a mean over photon energy. The dip is the lowest clear local minimum from 390 to 750 nm, and its place is only rough.", "The lowest plasmon is taken as the first energy at which ε₁ rises through zero with an ε₂ under 2, or under 5 if that zero is sharp. The strongest peak of energy loss can lie far higher. Over 8 eV ε₁ often grazes zero, so the plasmon can be many eV wide, and another zero could have counted. Its energy hasn't been tested against measurement."], "structure": {"cell": {"a": 4.671, "b": 14.017, "c": 6.62}, "sites": [["Ta", "2a", 0, 0, 0], ["Ta", "4i", 0, 0.3336, 0], ["Ta", "4j", 0, 0.3312, 0.5], ["Ta", "4l", 0, 0.5, 0.2521], ["Ta", "8n", 0, 0.1659, 0.2497], ["Nb", "2d", 0, 0, 0.5]], "relaxed_in": "r²SCAN", "starting_structure": "a guess, made by putting other elements into another crystal's structure, and relaxing or resizing it with learned potentials"}, "values": {"unscreened_plasma_energy_of_free_electrons_eV": 7.74, "least_unscreened_plasma_energy_over_polarisations_eV": 7.46, "polarisation_of_plasmon_and_onset": "none, as they are those of the mean ε", "lowest_plasmon_eV": 20.21, "interband_onset_eV": null, "reflectance_percent": {"450 nm": 42, "550 nm": 35, "633 nm": 54, "650 nm": 60}, "permittivity_at_633_nm": {"ε1": -4.3, "ε2": 6.5}, "dip_in_reflectance": {"wavelength_nm": 550, "reflectance_percent": 35}, "interband_ε2": {"0.5 eV": 16, "0.75 eV": 6.8, "1 eV": 6.4, "1.25 eV": 7.4, "1.5 eV": 7.2, "2 eV": 5.9, "3 eV": 15, "5 eV": 15}, "plasmonic_quality_−ε1/ε2_at_633_nm": 0.65, "colour_CIELAB": {"L*": 68, "a*": 12, "b*": -4, "C*": 13}, "sunlight_absorbed_by_an_opaque_piece_percent": 32, "daylight_through_a_10_nm_film_percent": 45, "width_of_hyperbolic_range_eV": 0.0, "absorption_of_a_small_sphere_in_water_um2_per_um3": {"400 to 700 nm": 19, "700 to 1350 nm": 3.6}, "mean_interband_ε2_from_800_to_2500_nm": 7.7}, "ground_state": {"method": "r²SCAN", "program": "dft", "energy_above_hull_meV_per_atom": 8, "magnetic_order": "none"}, "notes_on_the_results": {"notes": ["The DFT code found the electrons' ground state again for the spectrum, with its own PAW datasets, at the structure that an earlier build had relaxed. The spectrum's ε₁ includes, at each photon energy, the part from the empty bands above those that are summed, and from the atoms' cores where their datasets allow that.", "The free electrons' plasma energy is 7.74 eV (7.5 along a, 7.5 along b and 8.2 along c). The mean ε₁ first rises through zero at 2.12 eV, but with an ε₂ of 7.3 that is too damped to count as a plasmon. The lowest zero that is sharp, or has little loss, is the plasmon at 20.21 eV.", "Up to 8 eV, the mean ε₂ of the transitions between bands has local peaks of 16 at 3.4 eV and 24 at 5.6 eV. It is already over 1 at 0.3 eV, the lowest energy that is looked at, so no onset is given. A clear window, in which it stays under 1 just above the plasmon, is looked for only where the plasmon lies under 5 eV.", "Between 0.5 and 5 eV, a small sphere of it in water absorbs with its most prominent peak at 1.99 eV, where its cross-section for each volume is 32 μm² per μm³ and ε is −3.5 + 6.5i for the polarisation that absorbs most. The sphere's plasmon needs ε₁ near −3.5 and a small ε₂."]}, "run_times": {"this_property": ["r²SCAN single point with independent-particle optics (12 atoms, 270 k-points, 130 empty bands, k·p interpolation between 135 of the k-points): 3.2 min on 16 vCPUs (Intel Xeon)."]}}